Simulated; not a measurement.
{"formula": "MnRh3", "space_group": "Pm-3m", "property": "electric field gradients and quadrupole couplings", "method": {"name": "r²SCAN", "program": "dft", "known_error": "In our tests on 74 crystals, none a known magnet or with a U, 83 quadrupole couplings lay typically 10% from the measured ones, but small ones can be far off, and in four salts with nearly degenerate d orbitals Fe's Mössbauer splittings were mostly 1.6 to 3 times too large."}, "notes": ["The gradients are for atoms at rest. Vzz is the tensor's principal value of largest size. A coupling is the size of eQVzz/h, for the isotope's tabulated quadrupole moment Q (Stone, IAEA, INDC(NDS)-0833, 2021).", "The remaining notes are on the crystal's structure and ground state.", "r²SCAN can give a metal moments that are too large, or that the real one lacks, and can choose the wrong order."], "caution": "Some of these results are doubtful; see the notes after them.", "values": {"sites": {"Mn": {"Vzz_1e21_V_per_m2": -0.79, "asymmetry": 0.0, "isotope": "55Mn", "quadrupole_coupling_size_MHz": 6.3, "highest_NQR_line_MHz": 1.89}, "Rh": {"Vzz_1e21_V_per_m2": -1.14, "asymmetry": 0.0, "Vzz_axis": "along ⟨100⟩"}}}, "structure": {"cell": {"a": 3.8}, "sites": [["Mn", "1a", 0, 0, 0], ["Rh", "3c", 0, 0.5, 0.5]], "relaxed_in": "r²SCAN", "starting_structure": "a calculated one, made by putting other elements into a structure from the Materials Project or the Crystallography Open Database and relaxing it with the learned potential PET-OMat"}, "ground_state": {"method": "r²SCAN", "program": "dft", "energy_above_hull_meV_per_atom": 6, "magnetic_order": "antiferromagnetic"}, "notes_on_the_results": {"notes": ["By Löwdin's projections, Rh's d orbitals hold 8.30 electrons, and dxy + dx²−y² − (dxz + dyz)/2 − dz² is +0.08, with z along the axis of Vzz. These counts move charge from anions to cations, so they compare only between sites with like neighbours, and to about 0.03 electron. A positive imbalance makes Vzz more positive, but uneven p orbitals, which aren't counted, often outweigh it.", "At Mn, a coarser mesh of k-points may change the gradient by up to a quarter, or by 0.04 × 10²¹ V/m² where it is small.", "The gradients are those of the magnetic state, whose order, uneven filling of the orbitals or slight distortion can give a site a gradient or an asymmetry that the structure's symmetry forbids. Where it makes a site's atoms differ, the largest is given. Vzz runs from −1.14 to +0.28 at Rh. An NQR line leaves out the hyperfine field of that order, which would split it.", "The remaining notes are on the crystal's structure and ground state.", "In its magnetic order, a distortion strains the crystal by up to 0.6%, which is averaged out in the structure that is given."]}, "run_times": {"this_property": ["r²SCAN single point with electric field gradients, 2 runs (8 atoms, spin-polarised): 13 s (1,690 k-points) and 42 s (3,584 k-points) on 16 vCPUs (AMD EPYC).", "r²SCAN single point (8 atoms, 810 k-points, spin-polarised): 35 s on 4 vCPUs (AMD EPYC).", "Together these used 17 vCPU-minutes."]}}